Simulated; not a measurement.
{"formula": "Sc3GaTe6", "space_group": "Cmc2_1", "property": "point defect", "of": {"defect": "Si on Ga's site"}, "method": {"name": "r²SCAN+rVV10 supercell at one k-point, searched from several starting structures in PBEsol, corrected for its size, and set against HSE06's band edges", "program": "VASP 6.6.1, with our DFT code for the band edges and the permittivity, and pydefect 0.10.1 for the correction", "known_error": "Twenty donors' levels were 0.15 eV from measured ones on average, but the seven deeper than 0.1 eV were 0.4 off and the worst 1.4; formation energies were 0.5 eV off for Schottky and Frenkel pairs, nearly all in halides, and a like calculation of neutral oxygen vacancies was 0.8 eV off."}, "notes": ["Charges from +1 to −1 were calculated, in a supercell of 60 atoms whose images lie 11.5 Å apart. There, at one mean-value k-point, away from Γ, VASP relaxed ten defect structures with PBEsol, and then, with r²SCAN+rVV10, the best at each charge that the defect held. A relaxation stops, often at its first step in the second functional, once it is predicted to gain under 4 meV more in the first or 8 meV in the second, and that gain is counted. One that runs out of steps may have up to 50 meV left. The size correction (after Kumagai and Oba) uses a static permittivity of 18 to 20 by axis.", "Only the nearest neighbours are listed, so longer bonds may be left out.", "The remaining notes are on the crystal's structure and ground state.", "Without spin–orbit coupling, a narrow gap in r²SCAN+rVV10 of a compound of Sb, Te, Hg or Tl can be too wide as well as too narrow."], "caution": "Some of these results are doubtful; see the notes after them.", "structure": {"cell": {"a": 11.577, "b": 14.314, "c": 6.951}, "sites": [["Sc", "4a", 0, 0.0924, 0], ["Sc", "8b", 0.1815, 0.4036, 0.11], ["Ga", "4a", 0, 0.2938, 0.6392], ["Te", "4a", 0, 0.2793, 0.267], ["Te", "4a", 0, 0.462, 0.7975], ["Te", "8b", 0.1648, 0.039, 0.3017], ["Te", "8b", 0.1721, 0.225, 0.8374]], "relaxed_in": "r²SCAN+rVV10", "starting_structure": "a calculated one from the Alexandria database"}, "values": {"host_band_gap_eV": 1.05, "stable_charges": [1, -1], "transition_levels": [{"charges": "+1/-1", "above_valence_band_eV": 0.77, "below_conduction_band_eV": 0.28}], "formation_energy_with_fermi_level_at_valence_band_top_eV": {"+1": 0.08, "-1": 1.63}, "formation_energy_with_fermi_level_in_mid_gap_eV": 0.61, "growth_for_these_energies": {"favours_the_defect": "most", "chemical_potentials_from_elements_at_0_K_eV": {"Si": 0.0, "Ga": -0.58}, "in_equilibrium_with": ["the phases into which the crystal would decompose, in its place", "solid Sc₂Te₃ from the Materials Project", "solid ScSiTe₃ (structure by analogy)"]}}, "ground_state": {"method": "r²SCAN+rVV10", "program": "our DFT code", "energy_above_hull_meV_per_atom": 108, "magnetic_order": "none"}, "notes_on_the_results": {"notes": ["Aligned by the mean electrostatic potential, HSE06's valence-band top lies 0.17 eV below r²SCAN+rVV10's, and its conduction-band bottom 0.23 eV above r²SCAN+rVV10's, whose gap is 0.65 eV with the supercell's settings. These values leave out spin–orbit coupling, which narrows the ground state's gap by 0.07 eV. Unless it is said below, a deep level stays put while those edges move, so its depth changes by that edge's shift.", "The level (+1/−1) takes more than one electron at once (negative U), and there the charge 0 lies 0.25 eV higher by a hydrogen-like estimate.", "At a charge of +1, it has 4 Te at 2.52 to 2.55 Å, where Ga had 4 Te at 2.60 to 2.65 Å. At a charge of −1, it has 3 Te at 2.59 to 2.64 Å and 1 Sc at 2.89 Å, where Ga had 4 Te at 2.60 to 2.65 Å, and lies 1.7 Å off the site.", "These energies put the crystal 108 meV per atom above its competing phases of other formulas, so it is taken as level with them, which narrows the chemical potentials' range or fixes them.", "No growth is in equilibrium with so unstable a crystal. Its own atoms' chemical potentials are on average 0.11 eV higher than those that are used, and one element's may be several times that, which would shift the formation energies, but not the levels."]}, "run_times": {"this_property": ["Our DFT code, r²SCAN single point, 2 runs (20 atoms): 39 s (16 k-points) and 1.7 min (64 k-points) on 4 vCPUs (Intel Xeon).", "Our DFT code, r²SCAN single point with band energies, 2 runs (20 atoms, 48 k-points): 62 s (bands at 20 k-points) and 2.0 min (bands at 67 k-points) on 16 vCPUs (AMD EPYC).", "Our DFT code, r²SCAN single point with band energies, 2 runs (20 atoms): 1.7 min (54 k-points, bands at 4 k-points) and 2.2 min (48 k-points, bands at 7 k-points) on 4 vCPUs (Intel Xeon).", "Our DFT code, HSE06 single point with band energies (20 atoms, 36 k-points, bands at 3 k-points): 5.1 min on 32 vCPUs (Intel Xeon).", "Our DFT code, r²SCAN DFPT Γ-point phonons, permittivity and Born charges with their ground state (20 atoms, 64 k-points, 240-point k-mesh for the field's response in a reduced basis): 1.9 h on 16 vCPUs (AMD EPYC).", "pydefect, finite-size charge corrections, 9 runs: 2 to 4 s each on 4 vCPUs (AMD EPYC), summing to 24 s.", "Its runs, timed or not, include those on the perfect crystal, and any on an element, but not those behind its hull of competing phases."]}}